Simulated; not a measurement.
{"fragment": "CH3Cl", "formula": "CH3Cl", "face": "Rh(211)", "about": "Part of a network of reactions for the thermal atomic layer deposition of Rh on itself. The slab was cut from the crystal at rev-vdW-DF2's lattice (a = 3.811 Å), and is 8.4 Å thick, with its lowest 50% of atoms held. It has (111) terraces three atoms wide, between (100) steps. In rev-vdW-DF2's tests of this slab with Cl, CO and an adatom, a finer k-mesh than the energies' moved an energy of adsorption by up to 0.02 eV (1.3%), a wider cell (where the site was the same) by 0.006 eV (0.4%), and more held layers by 0.03 eV (1.7%), where the percentages are of those energies' mean size. The clean slab has no moment in rev-vdW-DF2, but r²SCAN+rVV10 has a magnetic state that is 2 meV an atom lower, which isn't used.", "method": "Plane-wave PAW DFT. rev-vdW-DF2 made the structures and vibrations, from starts that learned potentials proposed, and r²SCAN+rVV10, optB88-vdW and RPBE are single points on those structures. optB88-vdW is close kin to rev-vdW-DF2, so their agreement shows little, and RPBE has no dispersion, so it binds large fragments too weakly. A star marks what is adsorbed. Each fragment is alone in its cell on a clean face, where a film that grows is crowded and rough. Energies are electronic, with no zero-point energy unless they say so. The slab is Rh72, with its lowest 36 atoms held, in a cell of 1.07 nm² by 25 Å, with a dipole correction. Its k-mesh is 2×2 shifted for structures and 3×3 for energies, which are extrapolated from a Gaussian smearing of 0.2 eV. Each energy had a search for lower electronic states. rev-vdW-DF2's also tested for a magnet, and the other methods have spin only where it found one. Free molecules and solids were relaxed in rev-vdW-DF2 too, in cells and meshes of their own, and each method has one cutoff for them and the slab. Atoms count as bonded within 1.22 times the sum of their covalent radii plus 0.1 Å, and hollows of different stacking aren't told apart. Wavenumbers are with the slab held still, so by the reduced mass the stretch of a bond to one of its atoms is too low, by up to about half where that atom is much the lighter.", "search": "The learned potential PET-MAD relaxed 40 starts, which were made by docking it at random sites. It then tried 16 changes to the lowest. Another learned potential relaxed 96 more starts. DFT relaxed 5 of the proposed structures.", "known_errors": ["Against 9 binding energies of H, O and small molecules on Ru, Rh and Ir, derived from measurements, the mean absolute error was 0.33 eV (29% of the mean size) in rev-vdW-DF2, 0.49 (43%) in r²SCAN+rVV10, 0.33 (29%) in optB88-vdW and 0.29 (25%) in RPBE. In rev-vdW-DF2, all of them were too strong. RPBE's error is mostly that of NH₃ and two alkanes, which it binds too weakly or not at all. In rev-vdW-DF2, 7 differences between them of over 0.2 eV (0.61 on average) were 25% off, and 100% had the right sign. So rev-vdW-DF2 missed our pass mark (0.2 eV and 25%, with differences under 50% off and 85% right in sign). Trends between faces are barely tested. No measured case had a halogen, a precursor or a large ligand, or was on Mo or a compound.", "A random 75 early fragments were searched again, about three times as hard and from another seed. In rev-vdW-DF2 that found a state over 0.1 eV lower (3% of a mean formation energy) in 6 of them, by at most 0.8 eV. The larger ones among them had had about 50 to 65 starts on PET-MAD, where later ones have 112."], "adsorption_energy_eV": {"reaction": "CH3Cl(g) → CH3Cl*", "rev-vdW-DF2": -0.86, "r²SCAN+rVV10": -1.05, "optB88-vdW": -0.87, "RPBE": -0.14, "range": "0.91 eV, 125% of their mean size (0.19 eV without RPBE)", "signs": "agree"}, "formation_energy_eV": {"reaction": "CH4(g) + HCl(g) → CH3Cl* + H2(g)", "rev-vdW-DF2": -0.02, "r²SCAN+rVV10": -0.11, "optB88-vdW": -0.05, "RPBE": 0.8, "range": "0.91 eV, 371% of their mean size (0.09 eV without RPBE)", "signs": "differ, but only by RPBE's"}, "desorption": {"about": "Whole, by detailed balance with an ideal gas, assuming that every collision sticks with no barrier, on 15 sites a nm². It may react sooner. The adsorbate's atoms vibrate harmonically on a rigid slab, with imaginary modes and those under 50 cm⁻¹ raised to that, which understates the entropy of what is loosely bound.", "°C": [200, 300, 400], "rev-vdW-DF2_zero_point_change_on_adsorbing_eV": 0.02, "free_energy_of_adsorption_at_10_Pa_eV": {"rev-vdW-DF2": [0.23, 0.44, 0.66], "r²SCAN+rVV10": [0.05, 0.26, 0.47], "optB88-vdW": [0.22, 0.44, 0.65]}, "log10_rate_constant_per_s": {"rev-vdW-DF2": [6.5, 7.9, 8.9], "r²SCAN+rVV10": [4.5, 6.3, 7.5], "optB88-vdW": [6.4, 7.9, 8.8], "range": [2.0, 1.6, 1.4]}, "unbound_at_this_structure_or_too_weakly_bound_for_a_rate_in": ["RPBE"]}, "in_rev-vdW-DF2": {"bonded": "Cl to 2 Rh", "bonds_to_the_slab_Å": {"Cl5–Rh(s)": [2.48, 2.49]}, "own_bonds_Å": {"C1–H2": 1.1, "C1–H3": 1.09, "C1–H4": 1.09, "C1–Cl5": 1.84}, "bader_charge_e": 0.07, "bader_charges_e": {"C1": 0.07, "H2": 0.09, "H3": 0.07, "H4": 0.07, "Cl5": -0.23}, "work_function_eV": {"clean": 5.15, "with_it": 4.38}, "d_band_centre_of_the_bonded_atoms_when_clean_eV": -1.6, "largest_move_of_a_slab_atom_Å": 0.05, "wavenumbers_cm-1": "53 56 76 122 135 158 581 971 978 1296 1396 1399 2945 3064 3100", "poses_and_their_eV_above_it_on_the_structures_mesh": [["Cl to 2 Rh", 0.0], ["Cl to 1 Rh", 0.11]], "structure_Å": "C1 0.00 0.00 2.54; H2 0.38 0.43 1.60; H3 -0.62 0.71 3.10; H4 0.79 -0.45 3.14; Cl5 -1.12 -1.38 2.06; Rh(s) -2.40 -0.76 0.02; Rh(s) -0.25 -2.51 0.02"}, "run_times": ["a search for a fragment's poses with the learned potential PET-MAD (77 atoms): 151 s on 16 vCPUs (AMD EPYC).", "relaxations with a learned potential, and not DFT (77 atoms): 15 s on one shared H100.", "rev-vdW-DF2 relaxation of a slab, 6 runs (72 to 77 atoms): 34 to 590 s each on 16 vCPUs (AMD EPYC, Intel Xeon).", "rev-vdW-DF2 single point on a slab, with a search for lower electronic states, 3 runs (72 to 77 atoms): 25 to 493 s each on 16 vCPUs (AMD EPYC, Intel Xeon).", "r²SCAN+rVV10 single point on a slab, with a search for lower electronic states, 2 runs (72 to 77 atoms): 122 to 203 s each on 16 vCPUs (AMD EPYC).", "optB88-vdW single point on a slab, with a search for lower electronic states, 2 runs (72 to 77 atoms): 38 to 156 s each on 16 vCPUs (AMD EPYC, Intel Xeon).", "RPBE single point on a slab, with a search for lower electronic states, 2 runs (72 to 77 atoms): 29 to 56 s each on 16 vCPUs (AMD EPYC).", "rev-vdW-DF2 force constants of an adsorbate by finite differences in the DFT code (77 atoms): 580 s on 16 vCPUs (AMD EPYC)."]}